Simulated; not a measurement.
{"material": "amorphous SiO₂/largely crystalline HfO₂ with an oxide layer of 75% Eu and 25% Pr", "family": "dipole layers between amorphous silica and largely crystalline hafnia", "design": {"dopant": "Eu", "codopant": "Pr", "share": 25}, "added_cations_1e14_per_cm2": {"Eu": 5.44, "Pr": 1.81}, "method": "Learned potentials made this structure. NEP89 quenched the two films, and PET-MAD relaxed them, and then, with every mass set to 25 u, melted the middle of the stack at 5000 K, held it at 3200 K for 4.5 ps, cooled it to 1400 K in 9 ps and then to 100 K, and relaxed it. r²SCAN in VASP at 420 eV (PAW, Γ point, dipole correction) then relaxed it for up to 12 steps, towards 0.12 eV/Å. Atoms tagged 0 stayed where the potentials put them, and those tagged 2 moved as one body. A threshold shift is the vacuum step of a blank, which is the same stack with a layer of HfO₂, less this stack's. The learned potential is poor for open 4f shells, so it melted Y in place of Eu, and only the DFT relaxation tells the two apart. There Eu is trivalent, with its 4f electrons held in the core, so their levels are left out of the gap. The learned potential is poor for open 4f shells, so it melted La in place of Pr, and only the DFT relaxation tells the two apart. There Pr is trivalent, with its 4f electrons held in the core, so their levels are left out of the gap. Our DFT code has no PAW file of Eu, Gd or Yb with 4f in the core, so VASP calculated these cells. The undoped ones are our DFT code's.", "check_against_measurements": "This method missed its check: for six elements, differences between mean shifts were 0.32 V off, where 0.25 was allowed and predicting no change gives 0.44. That supports a large change's direction, and not its size. The other quantities are unchecked. No measured shift was compared for Eu. No measured shift was compared for Pr.", "limits": "There is no silicon channel, gate metal or fixed charge, and the layer was put at the interface by hand. The potentials have no explicit long-range electrostatics. PET-MAD's energies favour large dipoles more than r²SCAN's do, so it probably exaggerates differences between layers. The slab's free faces can set its gap. The melt's height is fixed by an assumed volume for each oxide, which the added thickness mostly repeats.", "note": "This is one small glass. Its step scatters from glass to glass by 0.6 to 1.2 V, depending on the layer, so only the mean of many is a prediction. A state's shares are of its weight inside VASP's PAW spheres, and another division would give other shares.", "caution": "Some of these results are doubtful; see the notes after them.", "zero_of_the_shifts": "The blank only adds HfO₂ to HfO₂, which should shift nothing, yet its vacuum step lies 0.26 ± 0.05 V from that of the stack with no layer, for an unknown cause. So the zero of these shifts is unsure by about that much, and those from the blank were mostly more negative than the measured ones.", "threshold_shift_of_all_cells_V": {"mean": -0.383, "standard_error": 0.066, "cells": 128, "mean_from_the_stack_with_no_layer": -0.118}, "r2SCAN": {"vacuum_step_hafnia_less_silica_eV": -2.507, "slab_gap_eV": 2.999, "highest_filled_state_shares": {"O": 0.86, "Si": 0.0, "Hf": 0.0, "Eu": 0.13, "Pr": 0.01}, "lowest_empty_state_shares": {"O": 0.14, "Si": 0.0, "Hf": 0.86, "Eu": 0.0, "Pr": 0.0}, "threshold_shift_V": 1.623, "largest_force_left_eV_per_angstrom": 0.309, "dopants": {"Eu": {"effective_coordination_number": 4.96, "oxygen_bond_angstrom": 2.309, "share_of_its_oxygens_on_Si": 0.48, "share_of_its_oxygens_on_Hf": 0.48}, "Pr": {"effective_coordination_number": 5.94, "oxygen_bond_angstrom": 2.462, "share_of_its_oxygens_on_Si": 0.31, "share_of_its_oxygens_on_Hf": 0.62}}, "Si_O_Si_bridges": 41, "oxygens_on_one_Si": 14, "O_O_bonds": 0}, "structure_from_the_learned_potentials": {"cell_angstrom": [10.5, 10.5, 29.0], "elements": "O Si O O O O Si O O O Si O O Si O O Si Si Si O O Si O O O Si Si O Si O O O Si O O Si Si O O Si O Si O Si O O O O Si Si O O Si O O Si O O Si O O O O O O O Si O O O Si O O O Hf O O O O O Hf O O Hf O O Hf O O O Hf O O O Hf O O O Hf O Hf O O O O O O O O O O O Hf O O Hf Hf Hf O O Hf O O Hf Hf Hf Hf Hf Hf Hf O O O Hf Hf Hf O O O O O O Hf O O O O O O O Eu O O Eu O Eu Pr O Eu Eu Pr Eu O O", "tags": "01001000101100110111010010110011010010011000100000010010000101110110111111221222111211221221211221211122211212222211212222212122211111112111121211111111111111111111", "positions_angstrom": [[7.891, 5.193, 6.215], [9.392, 1.73, 10.224], [6.822, 0.282, 7.944], [1.609, 0.13, 7.895], [1.822, 1.51, 10.186], [0.536, 1.276, 5.773], [8.693, 3.921, 6.879], [8.406, 7.182, 7.916], [4.027, 2.631, 9.654], [0.491, 7.145, 7.808], [9.066, 4.563, 10.02], [7.847, 1.829, 9.751], [2.058, 3.404, 5.265], [9.74, 7.282, 8.855], [9.807, 6.054, 9.989], [6.859, 8.763, 9.88], [4.563, 2.6, 8.153], [1.828, 8.941, 12.671], [1.476, 10.264, 15.363], [7.882, 4.727, 11.076], [5.439, 8.671, 7.648], [9.611, 9.318, 11.214], [3.94, 5.146, 5.126], [1.858, 6.798, 5.535], [0.418, 8.7, 11.924], [4.308, 0.776, 5.825], [5.826, 7.922, 10.856], [6.542, 5.457, 16.484], [6.03, 9.64, 8.798], [7.02, 7.79, 5.742], [8.16, 2.652, 15.693], [2.733, 3.493, 11.8], [7.302, 1.797, 8.211], [9.661, 8.666, 9.713], [4.41, 7.724, 5.38], [0.564, 7.515, 6.212], [6.808, 2.653, 14.722], [9.622, 7.086, 5.584], [4.414, 2.258, 5.076], [3.082, 2.26, 10.911], [9.563, 0.467, 11.233], [1.221, 1.483, 8.697], [6.127, 2.892, 8.251], [3.434, 6.524, 5.862], [4.528, 7.641, 9.936], [3.928, 3.719, 7.199], [5.436, 10.142, 5.467], [4.317, 1.161, 7.416], [8.194, 6.815, 6.336], [3.628, 3.622, 5.61], [8.135, 2.38, 6.927], [1.439, 8.781, 16.089], [0.884, 2.815, 6.194], [3.536, 6.479, 7.472], [10.125, 1.344, 8.848], [1.424, 10.497, 6.273], [8.848, 4.271, 8.44], [2.868, 0.084, 5.537], [5.616, 8.594, 6.031], [9.897, 3.241, 10.625], [0.703, 9.109, 5.954], [5.358, 9.222, 11.936], [3.975, 1.15, 11.756], [4.814, 10.325, 9.68], [10.112, 3.799, 6.106], [2.433, 6.133, 9.958], [3.812, 6.296, 9.148], [1.507, 2.741, 7.71], [4.905, 5.193, 9.595], [8.437, 8.804, 12.21], [4.195, 10.157, 11.17], [2.83, 9.37, 11.462], [3.497, 8.589, 18.688], [1.267, 6.322, 17.811], [10.085, 0.696, 22.395], [8.338, 10.08, 22.108], [6.426, 8.679, 19.7], [6.586, 9.758, 23.919], [8.336, 7.356, 21.916], [8.333, 2.107, 21.908], [2.992, 5.194, 18.171], [3.096, 4.273, 16.401], [4.823, 6.171, 18.282], [4.834, 8.611, 23.497], [10.024, 6.17, 20.172], [3.488, 6.907, 15.992], [1.334, 8.612, 23.5], [1.334, 4.834, 22.11], [5.055, 0.917, 18.122], [4.834, 10.081, 22.105], [8.334, 3.358, 23.494], [1.524, 1.749, 17.788], [8.335, 4.832, 22.108], [10.181, 1.027, 20.296], [8.321, 7.489, 19.702], [3.086, 2.065, 23.864], [3.089, 7.317, 23.873], [6.823, 1.195, 13.988], [6.585, 5.945, 22.399], [3.09, 1.274, 20.215], [6.432, 4.924, 18.472], [9.649, 3.05, 18.768], [4.832, 4.833, 22.109], [6.581, 7.317, 23.867], [6.584, 2.066, 23.862], [10.486, 4.059, 16.584], [4.2, 5.388, 13.037], [4.831, 7.358, 21.913], [3.101, 6.294, 20.23], [4.832, 2.107, 21.908], [10.081, 2.064, 23.867], [1.334, 10.082, 22.107], [3.084, 0.696, 22.393], [1.331, 7.36, 21.918], [9.488, 6.699, 15.496], [8.369, 1.817, 19.75], [8.336, 8.61, 23.499], [3.636, 8.723, 16.692], [3.083, 9.758, 23.92], [1.331, 2.109, 21.91], [4.833, 3.358, 23.494], [10.086, 9.757, 23.923], [10.082, 7.315, 23.876], [10.302, 4.982, 18.372], [10.084, 5.948, 22.402], [1.303, 2.143, 19.656], [1.333, 3.36, 23.496], [6.586, 0.695, 22.392], [3.083, 5.948, 22.401], [6.652, 10.009, 18.17], [9.686, 8.82, 19.795], [6.842, 3.222, 19.45], [6.617, 0.772, 20.238], [9.796, 2.211, 16.713], [4.786, 7.441, 19.829], [4.988, 2.033, 19.769], [6.584, 4.506, 23.922], [6.517, 6.1, 20.201], [7.984, 8.41, 17.745], [1.548, 4.122, 19.236], [5.396, 2.825, 15.61], [10.084, 4.505, 23.924], [7.773, 7.071, 16.284], [3.082, 4.506, 23.924], [0.35, 5.712, 13.304], [6.684, 4.001, 13.755], [7.143, 7.764, 14.558], [0.266, 0.794, 15.656], [2.243, 7.583, 13.406], [4.375, 3.612, 18.672], [5.677, 4.674, 11.537], [8.338, 5.827, 18.265], [5.587, 9.152, 16.683], [6.928, 9.636, 13.514], [3.025, 0.14, 15.881], [1.176, 6.605, 15.248], [1.208, 8.062, 19.675], [6.431, 6.789, 11.77], [4.818, 5.051, 15.038], [3.64, 2.102, 16.764], [8.709, 6.293, 12.986], [2.217, 5.604, 12.019], [8.227, 0.852, 17.986], [1.611, 10.139, 13.745]]}, "structure_after_r2SCAN": {"cell_angstrom": [10.5, 10.5, 29.0], "elements": "O Si O O O O Si O O O Si O O Si O O Si Si Si O O Si O O O Si Si O Si O O O Si O O Si Si O O Si O Si O Si O O O O Si Si O O Si O O Si O O Si O O O O O O O Si O O O Si O O O Hf O O O O O Hf O O Hf O O Hf O O O Hf O O O Hf O O O Hf O Hf O O O O O O O O O O O Hf O O Hf Hf Hf O O Hf O O Hf Hf Hf Hf Hf Hf Hf O O O Hf Hf Hf O O O O O O Hf O O O O O O O Eu O O Eu O Eu Pr O Eu Eu Pr Eu O O", "tags": "01001000101100110111010010110011010010011000100000010010000101110110111111221222111211221221211221211122211212222211212222212122211111112111121211111111111111111111", "positions_angstrom": [[7.891, 5.193, 6.215], [9.4, 1.724, 10.217], [6.822, 0.282, 7.944], [1.609, 0.13, 7.895], [1.846, 1.507, 10.169], [0.536, 1.276, 5.773], [8.693, 3.921, 6.879], [8.406, 7.182, 7.916], [4.083, 2.632, 9.698], [0.491, 7.145, 7.808], [9.148, 4.55, 9.986], [7.848, 1.839, 9.757], [2.058, 3.404, 5.265], [9.74, 7.282, 8.855], [9.866, 6.05, 9.983], [6.816, 8.757, 9.898], [4.563, 2.6, 8.153], [1.727, 8.921, 12.501], [1.51, 10.647, 15.064], [7.936, 4.712, 10.985], [5.439, 8.671, 7.648], [9.478, 9.318, 11.236], [3.94, 5.146, 5.126], [1.858, 6.798, 5.535], [0.257, 8.594, 11.924], [4.308, 0.776, 5.825], [5.778, 7.882, 10.841], [6.825, 5.605, 16.272], [6.03, 9.64, 8.798], [7.02, 7.79, 5.742], [8.335, 3.023, 15.372], [2.772, 3.373, 11.884], [7.302, 1.797, 8.211], [9.556, 8.652, 9.733], [4.41, 7.724, 5.38], [0.564, 7.515, 6.212], [6.982, 3.057, 14.418], [9.622, 7.086, 5.584], [4.414, 2.258, 5.076], [3.112, 2.189, 10.93], [9.573, 0.462, 11.221], [1.221, 1.483, 8.697], [6.127, 2.892, 8.251], [3.434, 6.524, 5.862], [4.465, 7.603, 9.942], [3.928, 3.719, 7.199], [5.436, 10.142, 5.467], [4.317, 1.161, 7.416], [8.194, 6.815, 6.336], [3.628, 3.622, 5.61], [8.135, 2.38, 6.927], [1.575, 9.319, 16.053], [0.884, 2.815, 6.194], [3.536, 6.479, 7.472], [10.123, 1.338, 8.837], [1.424, 10.497, 6.273], [8.848, 4.271, 8.44], [2.868, 0.084, 5.537], [5.616, 8.594, 6.031], [9.956, 3.226, 10.598], [0.703, 9.109, 5.954], [5.22, 9.138, 11.921], [3.958, 1.031, 11.749], [4.785, 10.303, 9.643], [10.112, 3.799, 6.106], [2.412, 6.013, 9.812], [3.809, 6.28, 9.082], [1.507, 2.741, 7.71], [4.96, 5.211, 9.412], [8.272, 8.933, 12.255], [4.096, 10.061, 11.082], [2.666, 9.356, 11.244], [3.685, 9.165, 18.285], [1.387, 6.786, 17.482], [10.228, 1.293, 21.939], [8.48, 10.677, 21.652], [6.557, 9.245, 19.194], [6.728, 10.355, 23.464], [8.479, 7.953, 21.46], [8.476, 2.704, 21.453], [3.178, 5.742, 17.768], [3.16, 4.845, 16.012], [5.019, 6.717, 17.87], [4.977, 9.207, 23.041], [10.193, 6.733, 19.78], [3.649, 7.438, 15.747], [1.477, 9.209, 23.045], [1.476, 5.43, 21.655], [5.18, 1.448, 17.68], [4.977, 10.678, 21.65], [8.477, 3.954, 23.039], [1.532, 2.259, 17.356], [8.478, 5.428, 21.653], [10.318, 1.546, 19.874], [8.451, 8.076, 19.255], [3.229, 2.662, 23.408], [3.232, 7.913, 23.417], [6.897, 1.573, 13.716], [6.728, 6.542, 21.944], [3.227, 1.816, 19.765], [6.544, 5.387, 18.188], [9.772, 3.558, 18.401], [4.975, 5.43, 21.654], [6.724, 7.914, 23.412], [6.726, 2.662, 23.407], [10.597, 4.62, 16.245], [4.25, 5.433, 12.744], [4.974, 7.954, 21.457], [3.256, 6.86, 19.784], [4.975, 2.704, 21.453], [10.224, 2.661, 23.412], [1.477, 10.679, 21.652], [3.227, 1.293, 21.938], [1.474, 7.956, 21.462], [9.532, 7.156, 15.027], [8.493, 2.279, 19.324], [8.479, 9.206, 23.043], [3.716, 9.278, 16.286], [3.226, 10.355, 23.465], [1.474, 2.706, 21.455], [4.976, 3.954, 23.039], [10.229, 10.353, 23.468], [10.225, 7.911, 23.421], [10.452, 5.464, 18.1], [10.227, 6.544, 21.947], [1.434, 2.648, 19.235], [1.476, 3.957, 23.041], [6.729, 1.291, 21.937], [3.226, 6.545, 21.946], [6.758, 10.532, 17.627], [9.828, 9.36, 19.23], [6.99, 3.695, 19.109], [6.734, 1.297, 19.819], [9.989, 2.696, 16.351], [4.952, 8.002, 19.392], [5.135, 2.547, 19.319], [6.726, 5.103, 23.466], [6.672, 6.694, 19.815], [7.99, 8.892, 17.215], [1.732, 4.606, 18.836], [5.546, 3.326, 15.212], [10.227, 5.102, 23.469], [7.915, 7.314, 16.012], [3.225, 5.103, 23.468], [0.314, 5.604, 13.162], [7.032, 4.453, 13.516], [6.792, 7.692, 14.459], [0.336, 1.239, 15.258], [2.26, 7.599, 13.224], [4.573, 4.192, 18.284], [5.708, 4.519, 11.298], [8.516, 6.386, 17.937], [5.68, 9.867, 16.03], [6.693, 9.854, 13.578], [3.082, 0.645, 15.367], [1.177, 6.606, 14.98], [1.372, 8.531, 19.137], [6.447, 6.722, 11.655], [5.087, 5.772, 14.669], [3.752, 2.619, 16.233], [8.629, 6.282, 12.81], [2.176, 5.508, 11.876], [8.352, 1.316, 17.572], [1.53, 10.17, 13.512]]}, "notes_on_the_results": {"known_limit": "Where our DFT code holds a lanthanide's 4f shell in the core, it uses pslibrary's PAW files with an added f projector. That projector was set by agreement with VASP, so a repeat in VASP isn't wholly independent. "}, "run_times": ["melt and quench of 2 cells with the learned potential PET-MAD, 64 runs (164 atoms): 2,054 to 5,279 s each on 4 vCPUs (AMD EPYC, Intel Xeon).", "r²SCAN relaxation in VASP, 128 runs (164 atoms): 1,186 to 5,922 s each on 16 vCPUs (AMD EPYC, Intel Xeon).", "HSE06 single point in VASP, 4 runs (164 atoms): 1,214 to 2,394 s each on 16 vCPUs (AMD EPYC)."]}